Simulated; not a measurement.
{"formula": "NaLi8NSe3", "space_group": "Pm-3m", "property": "band gap", "method": {"name": "HSE06, without phonons or spin–orbit coupling, but for the values that name the coupling", "program": "dft", "known_error": "In our tests on 150 semiconductors to which it gave 1 to 4 eV, HSE06 missed the measured gap by 0.3 eV on average, and was up to about 1 eV too narrow in ionic ones."}, "notes": ["In our tests on 16 gaps under 4 eV, HSE06 with the coupling was 0.2 eV narrower than measured on average, and it can be 1 eV narrower in an ionic crystal."], "structure": {"cell": {"a": 5.796}, "sites": [["Na", "1a", 0, 0, 0], ["Li", "8g", 0.2898, 0.2898, 0.2898], ["N", "1b", 0.5, 0.5, 0.5], ["Se", "3d", 0.5, 0, 0]], "relaxed_in": "r²SCAN", "starting_structure": "a calculated one, made by putting other elements into a structure from the Materials Project or the Crystallography Open Database and relaxing it with the learned potential PET-OMat"}, "values": {"band_gap_eV": 3.18, "gap_type": "direct", "valence_top_at": "Γ", "conduction_bottom_at": "Γ", "least_direct_gap_eV": 3.18, "band_gap_with_spin_orbit_eV": 3.13}, "ground_state": {"method": "r²SCAN", "program": "dft", "energy_above_hull_meV_per_atom": 16, "band_gap_eV": 2.76, "magnetic_order": "none"}, "notes_on_the_results": {"notes": ["The gap with spin–orbit coupling is HSE06's, less the 0.05 eV that the coupling takes from the gap in r²SCAN on this structure."]}, "run_times": {"this_property": ["HSE06 single point with band energies (13 atoms, 54 k-points, bands at 2 k-points): 26 s on 16 vCPUs (AMD EPYC).", "r²SCAN+SOC single point with band energies (13 atoms, 54 k-points, with a search for the band edges over many further k-points): 8 s on 16 vCPUs (Intel Xeon).", "Together these used 9.1 vCPU-minutes.", "Of these, the runs added for a study of the band edges with spin–orbit coupling (methods run: r²SCAN+SOC) used 2.1 vCPU-minutes.", "A calculation may also rest on runs that weren't added for it."]}}